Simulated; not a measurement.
{"formula": "Dy5Tl3", "space_group": "P6_3/mcm", "property": "electron–phonon coupling and superconductivity", "method": {"name": "An attempt at harmonic phonons and their coupling to the electrons by linear response in r²SCAN, without spin–orbit coupling", "program": "our DFT code", "known_error": "In our tests, several metals that have been made had an imaginary phonon in PBEsol, and of the 48 that didn't, three had one in r²SCAN."}, "notes": ["The remaining notes are on the crystal's structure and ground state.", "Dy is calculated as trivalent, with its 4f electrons held in the core, so their moment and levels are left out. Its PAW file is pslibrary's, regenerated with an added f projector that was set by agreement with VASP.", "The ground state's values with spin–orbit coupling are our DFT code's without it, plus the changes that VASP finds in r²SCAN, since our DFT code can't add it with our PAW files that hold 4f electrons in the core."], "structure": {"cell": {"a": 8.959, "c": 6.639}, "sites": [["Dy", "4d", "1/3", "2/3", 0], ["Dy", "6g", 0.2367, 0, 0.25], ["Tl", "6g", 0.5976, 0, 0.25]], "relaxed_in": "r²SCAN", "starting_structure": "a calculated one from the Materials Project"}, "values": {"electron_phonon_coupling_lambda": null, "superconducting_temperature_without_4f_moments_K": null}, "ground_state": {"method": "r²SCAN", "program": "our DFT code", "energy_above_hull_meV_per_atom": 14, "magnetic_order_without_4f_moments": "none"}, "notes_on_the_results": {"notes": ["No value is given. In r²SCAN it has an imaginary harmonic phonon, of 3.3i meV at Γ. The crystal may distort, or be held by its atoms' own motion, or the functional may be wrong. A mode this small can also come from too few k-points. Over the two modes of that frequency, Dy has 52% of the atoms' mean square displacement and Tl 48%. That displacement is 54% along c and 46% in the plane of a and b. Of the mean square motion between Dy and its nearest neighbours (Tl and Dy), 2% is along the bonds and the rest across them. Spin–orbit coupling is left out, which may matter with Tl."]}, "run_times": {"this_property": ["Our DFT code, r²SCAN single point (16 atoms, 36 k-points): 17 s on 4 vCPUs (Intel Xeon).", "Our DFT code, r²SCAN single point (16 atoms, 288 k-points): 21 s on 16 vCPUs (Intel Xeon).", "Our DFT code, r²SCAN relaxation (16 atoms, 150 k-points, 2 steps): 15 s on 16 vCPUs (Intel Xeon).", "Our DFT code, r²SCAN DFPT electron–phonon coupling with its ground state, Boltzmann resistivity and Eliashberg equations, stopped early after an imaginary phonon (16 atoms, 6×6×6 k-mesh, 2×2×2 q-mesh): 11 min on 60 vCPUs (Intel Xeon).", "Together these used 11 vCPU-hours."]}}